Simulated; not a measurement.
{"formula": "NaY(PO4)F", "space_group": "C2/m", "property": "point defect", "of": {"defect": "S on F's site"}, "method": {"name": "HSE06 supercell at one k-point, with the atoms held where r²SCAN left them after a search in PBEsol, and corrected for its size", "program": "VASP 6.6.1, with our DFT code for the band gap and the permittivities, and pydefect 0.10.1 for the correction"}, "notes": ["Charges from +3 to −1 were calculated, in a supercell of 64 atoms whose images lie 9.5 Å apart. There, at one mean-value k-point, away from Γ, VASP relaxed 17 defect structures with PBEsol, and then, with r²SCAN, the best at each charge that the defect held. A relaxation stops, often at its first step in the second functional, once it is predicted to gain under 4 meV more in the first or 8 meV in the second, and that gain is counted. One that runs out of steps may have up to 50 meV left. The size correction (after Kumagai and Oba) uses a static permittivity of 8.4 to 12.1 by axis.", "The remaining notes are on the crystal's structure and ground state.", "The gap in r²SCAN is typically 20 to 30% too narrow, by our tests."], "caution": "Some of these results are doubtful; see the notes after them.", "values": {"host_band_gap_eV": 7.52, "stable_charges": [3, 1, 0, -1], "further_charges_may_be_stable": true, "transition_levels": [{"charges": "+3/+1", "above_valence_band_eV": 1.5, "below_conduction_band_eV": 6.01}, {"charges": "+1/0", "above_valence_band_eV": 3.0, "below_conduction_band_eV": 4.52}, {"charges": "0/-1", "above_valence_band_eV": 3.26, "below_conduction_band_eV": 4.26}]}, "structure": {"cell": {"a": 8.916, "b": 6.936, "c": 6.472, "beta": 105.99}, "sites": [["Na", "4g", 0, 0.205, 0], ["Y", "4i", 0.2172, 0, 0.6175], ["P", "4i", 0.346, 0, 0.2233], ["O", "4i", 0.2411, 0, 0.992], ["O", "4i", 0.4821, 0, 0.7744], ["O", "8j", 0.1938, 0.3243, 0.6544], ["F", "4i", 0.0192, 0, 0.3096]], "relaxed_in": "r²SCAN", "starting_structure": "a calculated one from the Materials Project"}, "ground_state": {"method": "r²SCAN", "program": "our DFT code", "energy_above_hull_meV_per_atom": 2, "magnetic_order": "none"}, "notes_on_the_results": {"notes": ["VASP then ran HSE06 on five of the defect's structures and on the perfect cell, with the atoms held. Those are the states that were stable in r²SCAN or might become so, and the hybrid hasn't tested any other charge. The valence-band top is the perfect cell's highest level, moved by r²SCAN's step from its k-point to the true top, and the gap of 7.5 eV is HSE06's by our DFT code.", "As the Fermi level rises through the gap, the defect's charge goes from +3 to +1, then 0, then −1. (+3/+1) lies 1.50 eV above the valence-band top and 6.01 eV below the conduction-band bottom. It takes more than one electron at once, but there the charge +2 lies 0.10 eV higher, so near that a negative U isn't shown. (+1/0) lies 3.00 eV above the valence-band top and 4.52 eV below the conduction-band bottom. (0/−1) lies 3.26 eV above the valence-band top and 4.26 eV below the conduction-band bottom.", "Counting from the valence-band top, the study from r²SCAN's energies, in the same gap, has (+3/+2) at 1.38 eV; (+2/+1) at 1.53 eV; (+1/0) at 2.79 eV; (0/−1) at 3.32 eV.", "At a charge of −1, it has 2 Na at 2.49 to 2.55 Å, 2 Y at 2.50 to 2.54 Å, 3 O at 2.77 to 2.97 Å and 1 F at 3.00 Å, where F had 2 Y at 2.28 Å, 2 Na at 2.42 Å, 1 F at 2.58 Å and 3 O at 2.59 to 2.79 Å, and lies 0.4 Å off the site. At a charge of 0, with one unpaired electron and 62% of the atoms' spin on one S, it has 2 Na at 2.51 to 2.58 Å, 4 O at 2.58 to 3.04 Å, 2 Y at 2.67 Å, 1 P at 3.00 Å and 1 F at 3.05 Å, where F had 2 Y at 2.28 Å, 2 Na at 2.42 Å, 1 F at 2.58 Å, 4 O at 2.59 to 3.22 Å and 1 P at 3.11 Å, and lies 0.5 Å off the site. At a charge of +1, it has 1 O at 1.75 Å and 2 Na at 2.46 to 2.49 Å, where F had 2 Y at 2.28 Å, 2 Na at 2.42 Å, 1 F at 2.58 Å and 1 O at 2.59 Å (of which 2 Y are now 2.63 to 3.41 Å away and 1 F is now 3.29 Å away), and lies 1.1 Å off the site, and 2 Na atoms have moved 0.7 to 0.8 Å away from the defect's site. At a charge of +3, it has 2 O at 1.65 to 1.71 Å, where F had 2 Y at 2.28 Å, 2 Na at 2.42 Å, 1 F at 2.58 Å and 1 O at 2.59 Å (of which 2 Na are now 2.84 to 3.94 Å away, 2 Y are now 2.91 to 3.07 Å away, 1 O is now 3.12 Å away and 1 F is now 2.79 Å away), and lies 1.7 Å off the site, and 2 O atoms have moved 0.6 to 0.7 Å off their sites.", "At a charge of +3, HSE06 leaves a force of 0.7 eV/Å, net of any in the perfect cell, on an atom, so that state might gain up to some tenths of an eV by relaxing.", "No charge more positive than +3 was calculated, though it may reach one, so a level may be missing. Only the nearest neighbours are listed, so longer bonds may be left out.", "HSE06 often makes so wide a gap too narrow, by a few tenths of an eV or, in the widest, by over 2 eV, so levels may lie further from one edge or both than is given, and one just inside the true gap may be missed."], "on_the_method": {"known_error": "Only two deep acceptors' levels were checked, which were 0.06 and 0.13 eV deeper than measured."}}, "run_times": {"this_property": ["Our DFT code, r²SCAN single point (16 atoms, 48 k-points): 9 s on 4 vCPUs (Intel Xeon).", "Our DFT code, HSE06 single point with band energies (16 atoms, 30 k-points, bands at 2 k-points): 37 s on 16 vCPUs (Intel Xeon).", "Our DFT code, r²SCAN single point with band energies (16 atoms, 100 k-points, bands at 4 k-points): 13 s on 4 vCPUs (Intel Xeon).", "Our DFT code, r²SCAN DFPT Γ-point phonons, permittivity and Born charges with their ground state (16 atoms, 48 k-points, further k-points of its own for the field's response): 28 s on 16 vCPUs (AMD EPYC).", "pydefect, finite-size charge corrections, 21 runs: 2 to 4 s each on 4 vCPUs (Intel Xeon), summing to 45 s.", "Its runs, timed or not, include those on the perfect crystal, and the semilocal search for the defect's structures."]}}